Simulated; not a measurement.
{"series": "P in place of Sb at the dislocations of GaSb", "what_changes": "the dislocation", "about": "These values are gathered from the members' own records, and the series may have further members that aren't given here. A pair of members is compared in the methods that have both. The methods disagree on it if two put it in opposite orders, each by more than any stated margin, and it's otherwise too close to tell if one is within that margin. Signs are counted likewise. A percentage is null where the mean size is within the margin. Agreement between methods doesn't show that they're right.", "quantities": [{"quantity": "the binding energy at the best place found, with the Fermi level at mid-gap unless a note says otherwise, in eV (positive for attraction)", "methods_and_checks": ["Plane-wave PAW DFT, on periodic arrays of dislocations 1 to 4 nm apart. r²SCAN relaxed the structures, and the other methods are single points. This kind of calculation missed its small check against measurements. In Si, r²SCAN binds neutral O 44% and neutral B 90% more strongly than measured, and neutral Au 53% more weakly, though measurements average over sites. A weaker check of sites, mostly against images of nitride alloys, passed with 9 of 10: in eight cases in GaN, AlN and diamond (four from one experiment) r²SCAN puts the solute on the observed side of the core, as its size alone would, and in GaN it picks the dislocation that gathers more Al, but not the one that gathers more Mg. Binding energies in other hosts, and the charge levels, are unchecked."], "members": [{"member": "90° Shockley partial (Ga core; double period)", "note": "Its record lists doubts.", "r²SCAN": 0.26, "HSE06": 0.27, "dielectric-dependent r²SCAN hybrid": 0.27}, {"member": "90° Shockley partial (Sb core; double period)", "note": "In r²SCAN the clean cell would itself take up charge at that Fermi level, so the neutral line isn't the true reference there. Its record lists other doubts.", "r²SCAN": 0.39, "HSE06": 0.4, "dielectric-dependent r²SCAN hybrid": 0.4}, {"member": "30° Shockley partial (Ga core)", "note": "Its record lists doubts.", "r²SCAN": 0.2, "HSE06": 0.2, "dielectric-dependent r²SCAN hybrid": 0.2}, {"member": "30° Shockley partial (Sb core)", "note": "Its record lists doubts.", "r²SCAN": 0.27, "HSE06": 0.28, "dielectric-dependent r²SCAN hybrid": 0.28}], "agreement": {"margin": 0.03, "all methods": {"on_each_member's_sign": {"agree": 4, "disagree": 0}, "on_each_pair's_order": {"agree": 5, "disagree": 0, "too_close_to_tell": 1}}, "HSE06 against r²SCAN": {"on_each_member's_sign": {"agree": 4, "disagree": 0}, "on_each_pair's_order": {"agree": 5, "disagree": 0, "too_close_to_tell": 1}, "mean_difference": 0.0075, "mean_absolute_difference_as_percent_of_the_mean_size": 2.7, "mean_absolute_difference_in_changes_between_members_as_percent_of_their_mean_size": 5.2}, "dielectric-dependent r²SCAN hybrid against r²SCAN": {"on_each_member's_sign": {"agree": 4, "disagree": 0}, "on_each_pair's_order": {"agree": 5, "disagree": 0, "too_close_to_tell": 1}, "mean_difference": 0.0075, "mean_absolute_difference_as_percent_of_the_mean_size": 2.7, "mean_absolute_difference_in_changes_between_members_as_percent_of_their_mean_size": 5.2}}}]}